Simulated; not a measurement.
{"formula": "CuAlTeSe", "space_group": "Cc", "property": "point defect", "of": {"defect": "Mg on Al's site"}, "method": {"name": "HSE06 supercell at one k-point, with the atoms held where r²SCAN left them after a search in PBEsol, and corrected for its size", "program": "VASP 6.6.1, with our DFT code for the band gap and the permittivities, and pydefect 0.10.1 for the correction"}, "notes": ["Charges from +1 to −1 were calculated, in a supercell of 48 atoms whose images lie 10.8 Å apart. There, at one mean-value k-point, away from Γ, VASP relaxed eight defect structures with PBEsol, and then, with r²SCAN, the best at each charge that the defect held. A relaxation stops, often at its first step in the second functional, once it is predicted to gain under 4 meV more in the first or 8 meV in the second, and that gain is counted. One that runs out of steps may have up to 50 meV left. The size correction (after Kumagai and Oba) uses a static permittivity of 9.6 to 9.9 by axis.", "Only the nearest neighbours are listed, so longer bonds may be left out.", "The remaining notes are on the crystal's structure and ground state.", "r²SCAN puts Cu's and Ag's filled d levels too high, so such a compound's gap is typically 0.6 to 1.1 eV too narrow, and can close."], "caution": "Some of these results are doubtful; see the notes after them.", "values": {"host_band_gap_eV": 2.16, "stable_charges": [0, -1], "transition_levels": [{"charges": "0/-1", "above_valence_band_eV": null, "below_conduction_band_eV": null}]}, "structure": {"cell": {"a": 8.228, "b": 8.225, "c": 7.037, "beta": 124.99}, "sites": [["Cu", "4a", 0, 0.1375, 0], ["Al", "4a", 0.0245, 0.3869, 0.499], ["Te", "4a", 0.1355, 0.1218, 0.7498], ["Se", "4a", 0.1385, 0.3758, 0.2491]], "relaxed_in": "r²SCAN", "starting_structure": "a calculated one from the Open Quantum Materials Database"}, "ground_state": {"method": "r²SCAN", "program": "our DFT code", "energy_above_hull_meV_per_atom": 16, "magnetic_order": "none"}, "notes_on_the_results": {"notes": ["VASP then ran HSE06 on two of the defect's structures and on the perfect cell, with the atoms held. Those are the states that were stable in r²SCAN or might become so, and the hybrid hasn't tested any other charge. The valence-band top is the perfect cell's highest level, moved by r²SCAN's step from its k-point to the true top, and the gap of 2.2 eV is HSE06's by our DFT code. These values leave out spin–orbit coupling, which narrows the ground state's gap by 0.05 eV.", "A carrier is widely spread in the hybrid. In so small a cell its exchange with itself and the size correction then make its level too deep, so that isn't settled. In our tests such acceptors came out 0.15 to 0.35 eV deeper than measured.", "As the Fermi level rises through the gap, the defect's charge goes from 0 to −1. (0/−1) isn't settled, and came out 0.15 eV above the valence-band top and 2.01 eV below the conduction-band bottom. No positive state was found to be stable in the gap.", "Counting from the valence-band top, the study from r²SCAN's energies, in the same gap, has (0/−1) shallow, about 0.068 eV from the valence-band top by a hydrogen-like model.", "At a charge of −1, it has 2 Se at 2.53 Å and 2 Te at 2.74 Å, where Al had 2 Se at 2.43 Å and 2 Te at 2.62 Å. At a charge of 0, with one unpaired electron, it has 2 Se at 2.54 Å and 2 Te at 2.75 Å, where Al had 2 Se at 2.43 Å and 2 Te at 2.62 Å.", "At a charge of 0 a carrier has a wide orbital, which in so small a cell gains up to 0.11 eV too much by exchange with itself, so it may be bound that much less."], "on_the_method": {"known_error": "Only two deep acceptors' levels were checked, which were 0.06 and 0.13 eV deeper than measured."}}, "run_times": {"this_property": ["Our DFT code, r²SCAN single point (8 atoms, 60 k-points): 10 s on 4 vCPUs (Intel Xeon).", "Our DFT code, HSE06 single point with band energies (8 atoms, 60 k-points, bands at 3 k-points): 89 s on 16 vCPUs (Intel Xeon).", "Our DFT code, r²SCAN single point with band energies (8 atoms, 100 k-points, bands at 4 k-points): 20 s on 4 vCPUs (Intel Xeon).", "Our DFT code, r²SCAN DFPT Γ-point phonons, permittivity and Born charges with their ground state (8 atoms, 75 k-points, 320-point k-mesh for the density and further k-points of its own for the field's response): 83 s on 16 vCPUs (AMD EPYC).", "pydefect, finite-size charge corrections, 8 runs: 2 to 3 s each on 4 vCPUs, summing to 18 s.", "Its runs, timed or not, include those on the perfect crystal, and the semilocal search for the defect's structures."]}}